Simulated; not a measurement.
{"formula": "Na3BiO(OH)4·2H2O", "space_group": "P-1", "property": "band gap under pressure", "method": {"name": "r²SCAN+rVV10, from cells of slightly less and more volume with the shape and atoms relaxed, at 0 K", "program": "dft", "known_error": "In our tests of r²SCAN on nine mostly stiff crystals without moments, the gap's dE/d ln V was on average 1.0 eV from the measured one and its dE/dP 7 meV per GPa, though a soft crystal's error per GPa can be many times that."}, "notes": ["Its molecules, chains or layers are only weakly bound to one another, so the modulus, and any slope per GPa, is rough.", "The slopes leave out spin–orbit coupling, which can change them.", "The remaining notes are on the crystal's structure and ground state.", "Without spin–orbit coupling, a wide gap in r²SCAN+rVV10 of an oxide of Bi is typically within about 10% of the measured edge of absorption.", "With spin–orbit coupling a gap in r²SCAN+rVV10 is usually too narrow, so it needn't be nearer the real one than the gap without."], "structure": {"cell": {"a": 6.748, "b": 7.412, "c": 8.024, "alpha": 90.73, "beta": 92.54, "gamma": 115.79}, "sites": [["Na", "2i", 0.0501, 0.3757, 0.3705], ["Na", "2i", 0.2069, 0.1154, 0.633], ["Na", "2i", 0.3075, 0.8616, 0.3584], ["Bi", "2i", 0.4644, 0.6109, 0.6796], ["O", "2i", 0.0886, 0.3772, 0.6565], ["O", "2i", 0.1297, 0.3889, 0.084], ["O", "2i", 0.1808, 0.1206, 0.3502], ["O", "2i", 0.255, 0.799, 0.0655], ["O", "2i", 0.257, 0.1195, 0.924], ["O", "2i", 0.3305, 0.8581, 0.6597], ["O", "2i", 0.431, 0.6226, 0.4217], ["H", "2i", -0.027, 0.3236, 0.0358], ["H", "2i", 0.0492, 0.352, 0.7712], ["H", "2i", 0.2482, 0.004, 0.9931], ["H", "2i", 0.1273, 0.0873, 0.2351], ["H", "2i", 0.1825, 0.5354, 0.0751], ["H", "2i", 0.2218, 0.2126, 0.9894], ["H", "2i", 0.3224, 0.8821, 0.7776], ["H", "2i", 0.404, 0.8161, 0.0514]], "relaxed_in": "r²SCAN+rVV10", "starting_structure": "a measured one from the Crystallography Open Database"}, "values": {"gap_slope_with_pressure_meV_per_GPa": 59.3, "gap_slope_with_log_volume_eV": -1.94, "least_direct_gap_slope_with_log_volume_eV": -2.02, "hydrostatic_bulk_modulus_GPa": 32.7}, "ground_state": {"method": "r²SCAN+rVV10", "program": "dft", "energy_above_hull_meV_per_atom": 0, "band_gap_eV": 4.57, "band_gap_with_spin_orbit_eV": 4.24, "magnetic_order": "none"}, "notes_on_the_results": {"notes": ["With 2% less and more volume (steps of 0.02 in ln V), and the shape and atoms relaxed, the pressure changes by +0.70 and −0.61 GPa, which is a bulk modulus of 32.7 GPa. Each 1% of volume changes a by 0.24%, b by 0.20% and c by 0.53%, and the angles too.", "The r²SCAN+rVV10 gap changes by +39 meV when squeezed and by −39 meV when stretched, so dE/d ln V is −1.94 eV and dE/dP is 59.3 meV per GPa.", "The least direct gap changes by +41 meV when squeezed and by −40 meV when stretched, so its dE/d ln V is −2.02 eV and its dE/dP is 61.9 meV per GPa.", "The remaining notes are on the crystal's structure and ground state.", "Its volume ends 6% smaller than in the measured structure from which it began. The calculation leaves out thermal and zero-point expansion."]}, "run_times": {"this_property": ["r²SCAN+rVV10 relaxation in a fixed cell, 9 runs (38 atoms, 120 k-points): from 19 s (1 step) to 67 s (8 steps) on 16 vCPUs (AMD EPYC), summing to 7.4 min.", "r²SCAN+rVV10 single point with band energies, 3 runs (38 atoms, 36 k-points, bands at 80 k-points): 13 to 15 s each on 16 vCPUs (AMD EPYC), summing to 43 s.", "Together these used 2.2 vCPU-hours."]}}